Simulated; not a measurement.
{"formula": "InAlP2S8", "space_group": "P222", "property": "electric field gradients and quadrupole couplings", "method": {"name": "r²SCAN+rVV10", "program": "dft", "known_error": "In our tests on 74 crystals, 83 quadrupole couplings of various elements lay typically 10% from the measured ones, and within 25% four times in five, though small ones can be far off."}, "notes": ["The gradients are for atoms at rest. Vzz is the tensor's principal value of largest size. A coupling is the size of eQVzz/h, for the isotope's tabulated quadrupole moment Q (Stone, IAEA, INDC(NDS)-0833, 2021). A site's number counts its element's sites in the structure's order.", "Spin–orbit coupling is left out, which can move the gradients at and beside In. In our tests it moved some heavy elements' by next to nothing, and Bi's in Bi₂Se₃ by over half.", "The remaining notes are on the crystal's structure and ground state.", "The gap in r²SCAN+rVV10 is typically 20 to 30% too narrow, by our tests."], "values": {"sites": {"In": {"Vzz_1e21_V_per_m2": -9.6, "asymmetry": 0.21, "isotope": "115In", "quadrupole_coupling_size_MHz": 179, "highest_NQR_line_MHz": 29.8}, "Al": {"Vzz_1e21_V_per_m2": -1.25, "asymmetry": 0.74, "Vzz_axis": "along a", "isotope": "27Al", "quadrupole_coupling_size_MHz": 4.43, "highest_NQR_line_MHz": 1.22}, "P1": {"Vzz_1e21_V_per_m2": -0.25, "asymmetry": 0.05}, "P2": {"Vzz_1e21_V_per_m2": -0.55, "asymmetry": 0.29}, "S1": {"Vzz_1e21_V_per_m2": 18.0, "asymmetry": 0.75, "isotope": "33S", "quadrupole_coupling_size_MHz": 30.2, "highest_NQR_line_MHz": 16.5}, "S2": {"Vzz_1e21_V_per_m2": 18.2, "asymmetry": 0.52, "isotope": "33S", "quadrupole_coupling_size_MHz": 30.6, "highest_NQR_line_MHz": 16.0}}}, "structure": {"cell": {"a": 5.658, "b": 6.095, "c": 9.413}, "sites": [["In", "1a", 0, 0, 0], ["Al", "1g", 0, 0.5, 0.5], ["P", "1c", 0, 0.5, 0], ["P", "1h", 0.5, 0.5, 0.5], ["S", "4u", 0.2125, 0.2977, 0.122], ["S", "4u", 0.276, 0.3012, 0.6146]], "relaxed_in": "r²SCAN+rVV10", "starting_structure": "a calculated one, made by putting other elements into a structure from the Materials Project or the Crystallography Open Database and relaxing it with the learned potential PET-OMat"}, "ground_state": {"method": "r²SCAN+rVV10", "program": "dft", "energy_above_hull_meV_per_atom": 67, "magnetic_order": "none"}, "notes_on_the_results": {"notes": ["By Löwdin's projections, Al's p orbital along the axis of Vzz holds 0.50 electrons, and the two across it 0.53 each on average. These counts move charge from anions to cations, so they compare only between sites with like neighbours, and to about 0.03 electron. In our tests an imbalance of under 0.2 electron followed the gradient poorly."]}, "run_times": {"this_property": ["r²SCAN+rVV10 single point with electric field gradients (12 atoms, 120 k-points): 24 s on 4 vCPUs (AMD EPYC).", "r²SCAN+rVV10 single point (12 atoms, 120 k-points): 28 s on 4 vCPUs (AMD EPYC).", "Together these used 3.5 vCPU-minutes."]}}